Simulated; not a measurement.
{"formula": "Sr2HgSbAs", "space_group": "Cmc2_1", "property": "refractive index and optical absorption", "method": {"name": "r²SCAN+rVV10 by independent particles, moved to HSE06's gap, without excitons, local fields, phonons or spin–orbit coupling", "program": "dft", "known_error": "In our tests on 54 crystals with direct gaps over 1.2 eV, it missed the refractive index measured below the gap by 3% on average, while Abbe numbers were about a quarter too high, and absorption near the edge was often only half the measured."}, "notes": ["The remaining notes are on the crystal's structure and ground state.", "The ground state's two gaps alone don't show whether spin–orbit coupling has inverted the bands."], "caution": "Some of these results are doubtful; see the notes after them.", "values": {"refractive_index_at_long_wavelengths": 3.54, "electronic_permittivity": 12.6, "refractive_index_at_589_nm": 3.93, "refractive_index_at_589_nm_by_polarisation": {"along a": 4.28, "along b": 3.58, "along c": 3.92}, "birefringence_at_long_wavelengths": 0.485, "birefringence_at_589_nm": 0.699, "abbe_number": null, "onset_of_direct_absorption_at_1_per_μm_eV": 0.54, "onset_above_band_gap_eV": 0.09, "onset_of_direct_absorption_at_10_per_μm_eV": 1.51, "direct_absorption_at_589_nm_per_μm": 14, "efficiency_of_an_ideal_solar_cell_0.5_μm_thick_by_direct_absorption_percent": 12.0}, "structure": {"cell": {"a": 4.603, "b": 16.869, "c": 7.909}, "sites": [["Sr", "4a", 0, 0.0328, 0], ["Sr", "4a", 0, 0.2173, 0.3761], ["Hg", "4a", 0, 0.4071, 0.1664], ["Sb", "4a", 0, 0.4248, 0.7898], ["As", "4a", 0, 0.1722, 0.7552]], "relaxed_in": "r²SCAN+rVV10", "starting_structure": "a calculated one from the Open Quantum Materials Database"}, "ground_state": {"method": "r²SCAN+rVV10", "program": "dft", "energy_above_hull_meV_per_atom": 3, "magnetic_order": "none"}, "notes_on_the_results": {"notes": ["Every transition is moved up by 0.26 eV, which makes the least direct gap 0.46 eV, as in HSE06. That is also its band gap.", "The transition across r²SCAN+rVV10's least direct gap, at Γ, is weak: its Kane energy 2|p|²/m is 0.46 eV, as a mean over polarisations (1.4 along a, 0.00 along b and 0.00 along c). The first transition at that point whose mean Kane energy is 1 eV or more lies 0.04 eV higher.", "Some polarisation reaches 1 per μm at 0.51 eV, and at 0.97 eV all of them do, a spread of 0.46 eV. By axis, it is first reached at 0.97 eV along a, 0.51 eV along b and 0.73 eV along c.", "Up to 7 eV, the mean ε₂, smoothed by 0.1 eV, has a peak of 16 at 3.2 eV.", "Light of 589 nm lies above the direct gap, so the index there is the real part of a complex one, which we haven't tested and which can change fast with the wavelength. The mean index rises by 0.5954 from 656 to 486 nm, for an Abbe number of 4.9, which doesn't count, since the crystal absorbs at or near those wavelengths.", "The mean indices, the absorption, its onsets and the efficiency are from n and k averaged over the three principal polarisations, whose permittivities are the eigenvalues of the complex tensor. The electronic permittivity is the mean of those eigenvalues in the static limit, and so needn't be the mean index squared. At 589 nm the three polarisations have indices of 3.58, 3.92 and 4.28, and coefficients 4πk/λ of 21, 13 and 7.8 per μm. Where the polarisations differ much, a real film or powder can be far from their mean, depending on its grains' size and orientation.", "Sunlight (AM1.5G) offers 66.8 mA/cm² above the band gap of 0.46 eV, of which a film 500 nm thick on a mirror, with no reflection at its front, absorbs 63.8. With only the radiative loss of a perfect absorber with that gap, a film's efficiency would be 12.0%. That is as uncertain as the absorption near the edge.", "The shift exceeds the gap that it corrects, so the strength of the absorption near the edge is uncertain. If p, d or f levels of Hg and Sb form a band edge, spin–orbit coupling mixes them, which can brighten a weak or forbidden transition, though not one that parity forbids, and can shrink the spread between polarisations.", "Spin–orbit coupling, which is left out, narrows the least direct gap by 0.12 eV, and may move the onsets by as much.", "Spin–orbit coupling may invert these bands, which would make this spectrum's edge false.", "The onsets share the error of HSE06's gap. In our tests on 27 semiconductors to which it gave under 1 eV, HSE06 missed the measured gap by 0.2 eV on average.", "The remaining notes are on the crystal's structure and ground state.", "In r²SCAN+rVV10, a gap as narrow as this crystal's is often half the real one, or less."]}, "run_times": {"this_property": ["HSE06 single point (10 atoms, 48 k-points): 12 s on 16 vCPUs (AMD EPYC).", "HSE06 single point with band energies (10 atoms, 48 k-points, bands at 4 k-points): 41 s on 16 vCPUs (AMD EPYC).", "r²SCAN+rVV10 single point with independent-particle optics (10 atoms, 144 k-points, 144 bands, k·p interpolation between the k-points): 2.4 min on 4 vCPUs (Intel Xeon).", "r²SCAN+rVV10 single point with independent-particle optics (10 atoms, 144 k-points, 1 k-point for the optics, 34 empty bands): 79 s on 4 vCPUs (Intel Xeon).", "Together these used 29 vCPU-minutes."]}}